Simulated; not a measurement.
{"formula": "Rb5AuH4", "space_group": "C2/m", "property": "Mössbauer parameters", "of": {"nucleus": "197Au"}, "method": {"name": "r²SCAN+rVV10", "program": "dft", "known_error": "Those of linear gold(I) were 11 to 38% too small, and those of square-planar gold(III) up to 1.9 mm/s off, most of all where the measured one is near zero."}, "notes": ["Spin–orbit coupling is left out, which can move the gradients at and beside Au. In our tests it moved some heavy elements' by next to nothing, and Bi's in Bi₂Se₃ by over half.", "The line was fitted to shifts from −1.47 to +2.45 mm/s, so one outside that range may be further off.", "The remaining notes are on the crystal's structure and ground state.", "The gap in r²SCAN+rVV10 is typically 20 to 30% too narrow, by our tests."], "values": {"sites": {"Au": {"isomer_shift_mm_per_s": null, "quadrupole_splitting_mm_per_s": -0.43, "Vzz_1e21_V_per_m2": -3.74, "asymmetry": 0.68, "Vzz_axis": "along b"}}}, "structure": {"cell": {"a": 14.436, "b": 4.307, "c": 10.807, "beta": 119.31}, "sites": [["Rb", "2a", 0, 0, 0], ["Rb", "4i", 0.2072, 0, 0.8194], ["Rb", "4i", 0.386, 0, 0.6202], ["Au", "2c", 0, 0, 0.5], ["H", "4i", 0.2007, 0, 0.2871], ["H", "4i", 0.4036, 0, 0.0961]], "relaxed_in": "r²SCAN+rVV10", "starting_structure": "a calculated one from the Alexandria database"}, "ground_state": {"method": "r²SCAN+rVV10", "program": "dft", "energy_above_hull_meV_per_atom": 43, "magnetic_order": "none"}, "notes_on_the_results": {"notes": ["The parameters are for atoms at rest. Velocities are for the γ ray of 77.3 keV. The splitting has the sign of eQVzz, for the ground level's tabulated quadrupole moment Q of +547 mb (Stone, IAEA, INDC(NDS)-0833, 2021).", "At Au the isomer shift comes out as +9.25 mm/s.", "By Löwdin's projections in the DFT code, Au's d orbitals hold 9.96 electrons, and dxy + dx²−y² − (dxz + dyz)/2 − dz² is 0.00, with z along the axis of Vzz. These counts move charge from anions to cations, so they compare only between sites with like neighbours, and to about 0.03 electron. A positive imbalance makes Vzz more positive, but uneven p orbitals, which aren't counted, often outweigh it.", "The isomer shift is against a source in Pt, from the density at the nucleus by a straight line that is fitted to the measured shifts of 12 sites. It misses those by nearly a fifth of their range, so the shift isn't given as a value."]}, "run_times": {"this_property": ["r²SCAN+rVV10 single point with electric field gradients (10 atoms, 144 k-points): 13 s on 4 vCPUs (Intel Xeon).", "r²SCAN+rVV10 single point (10 atoms, 144 k-points): 10 s on 16 vCPUs (Intel Xeon).", "Together these used 3.5 vCPU-minutes."]}}